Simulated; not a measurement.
{"formula": "Cu2HgSiSe4", "space_group": "Pmn2_1", "property": "relaxed structure and formation energy", "method": {"name": "r²SCAN", "program": "dft", "known_error": "On compounds other than oxides and halides in our tests, it missed measured formation enthalpies by 0.06 eV per atom and volumes by 1.6% on average. Its competing phases and elements may have used one too. Put on one zero, their energies agreed within 0.13 meV per atom in nine of ten, but about one magnetic run in fifty ended in another state."}, "notes": ["A learned potential took the relaxation's first steps, and DFT finished it. No distortion of lower symmetry was looked for, except any that an order of spins or orbitals brings, so the crystal may be unstable against one.", "The values with spin–orbit coupling rest on a further run, with no atom moved. All the others leave it out.", "The hull is built from a list of measured and predicted phases of these elements, in the same method. Most of those were relaxed by a learned potential and then loosely by DFT, which in a few left the potential's cell as it was.", "In our tests the cohesive energies of 22 transition metals missed by 0.4 eV per atom on average, and a compound carries its elements' errors in proportion.", "A label such as Se1 counts that element's sites, in the structure's order.", "Our list of phases has no other structure of this formula, so none was compared.", "r²SCAN puts Cu's and Ag's filled d levels too high, so such a compound's gap is typically 0.6 to 1.1 eV too narrow, and can close."], "caution": "Some of these results are doubtful; see the notes after them.", "structure": {"cell": {"a": 8.035, "b": 6.81, "c": 6.589}, "sites": [["Cu", "4b", 0.2517, 0.1738, 0], ["Hg", "2a", 0, 0.6493, 0.002], ["Si", "2a", 0, 0.3214, 0.4939], ["Se", "2a", 0, 0.2886, 0.8426], ["Se", "2a", 0, 0.6492, 0.4066], ["Se", "4b", 0.2268, 0.1574, 0.3642]], "relaxed_in": "r²SCAN", "before_relaxation": {"source": "a calculated one from the Materials Project", "space_group": "Pmn2_1", "cell": {"a": 8.124, "b": 6.861, "c": 6.65}, "sites": [["Cu", "4b", 0.2475, 0.1762, 0], ["Hg", "2a", 0, 0.651, 0.0024], ["Si", "2a", 0, 0.3211, 0.4889], ["Se", "2a", 0, 0.2915, 0.8387], ["Se", "2a", 0, 0.651, 0.4065], ["Se", "4b", 0.227, 0.1553, 0.3624]]}}, "values": {"formation_energy_eV_per_atom": -0.353, "energy_above_hull_meV_per_atom": 0, "cohesive_energy_eV_per_atom": 3.23, "band_gap_eV": 0.3, "gap_is_direct": true, "least_direct_gap_eV": 0.3, "density_g_per_cm3": 6.19, "volume_Å3_per_atom": 22.53, "magnetic_order": "none", "formation_energy_with_spin_orbit_eV_per_atom": -0.354, "band_gap_with_spin_orbit_eV": 0.28, "least_direct_gap_with_spin_orbit_eV": 0.28, "dimensions_of_bonding": 3, "is_polar": true, "nearest_neighbours_Å": {"Si–Se": 2.3, "Cu–Se": 2.4, "Hg–Se": 2.67}, "neighbours": {"Cu": "4 Se (1 at 2.40, 2 at 2.41 and 1 at 2.43 Å) [CuSe₄ tetrahedron, angles 102 to 115°]", "Hg": "4 Se (2 at 2.67 and 2 at 2.72 Å) [HgSe₄ tetrahedron]", "Si": "4 Se (2 at 2.30 and 2 at 2.31 Å) [SiSe₄ tetrahedron, angles 105 to 112°]", "Se1": "1 Si at 2.31 Å, 2 Cu at 2.40 Å and 1 Hg at 2.67 Å", "Se2": "1 Si at 2.31 Å, 2 Cu at 2.41 Å and 1 Hg at 2.67 Å", "Se3": "1 Si at 2.30 Å, 2 Cu at 2.41 and 2.43 Å and 1 Hg at 2.72 Å"}, "shortest_distances_of_other_pairs_Å": {"Cu–Hg": 3.82, "Cu–Si": 3.92, "Hg–Si": 3.94, "Cu–Cu": 3.99}, "lowest_mixture_of_other_formulas": [{"formula": "Cu3SiSe4", "space_group": "I-42m", "share_of_atoms": 0.667, "formation_energy_eV_per_atom": -0.36, "structure_is_from": "OQMD"}, {"formula": "Hg2SiSe4", "space_group": "I-4", "share_of_atoms": 0.292, "formation_energy_eV_per_atom": -0.377, "structure_is_by_analogy": true}, {"formula": "Hg", "share_of_atoms": 0.042}], "energy_above_that_mixture_meV_per_atom": -3}, "measured": ["Measured: density 6.248 g/cm³ (wurtz-stannite, 300 K, X-ray)."], "notes_on_the_results": {"notes": ["With a gap as narrow as this crystal's, r²SCAN can put the wrong valley lowest, as it does in Ge.", "Through its 4 Se, Cu shares corners with 4 Cu (Cu–Se–Cu 112 to 115°), 4 Hg and 4 Si. Through its 4 Se, Hg shares corners with 8 Cu and 4 Si. Through its 4 Se, Si shares corners with 8 Cu and 4 Hg.", "The formation energy is relative to fcc Cu, solid Hg, diamond Si and trigonal Se.", "The relaxed crystal is itself among the listed phases, one from the Materials Project, and the Materials Project or the COD lists a sample in its space group.", "No moments survive from a start with parallel spins.", "The band gap is direct, at Γ.", "Spin–orbit coupling changes the gap by at most a third, and on average narrows the direct gaps by under a third of the least one, so the bands are taken not to be inverted by it."]}, "run_times": {"relaxation_and_ground_state": ["r²SCAN single point, 6 runs (16 atoms): from 11 s (36 k-points, light settings) to 33 s (120 k-points) on 4 vCPUs (AMD EPYC), summing to 2.1 min.", "r²SCAN relaxation (16 atoms, 54 k-points, 5 steps): 11 s on 16 vCPUs (AMD EPYC).", "r²SCAN single point with band energies (16 atoms, 72 k-points, bands at 93 k-points): 20 s on 16 vCPUs (AMD EPYC).", "r²SCAN single point with band energies (16 atoms, 72 k-points, bands at 4 k-points): 22 s on 4 vCPUs (AMD EPYC).", "r²SCAN+SOC single point with band energies, 2 runs (16 atoms, 36 k-points): 23 s (with a search for the band edges over many further k-points) and 37 s (bands at 13 k-points) on 16 vCPUs (AMD EPYC).", "Together these used 34 vCPU-minutes."]}}